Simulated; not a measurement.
{"series": "recombinative desorption, as the cover of the other sites changes (reaction: Cl* + H* → HCl(g); crystal: Ge; face: (001)-2×1; at facing atoms of two dimer rows (Ge–Cl and Sn–H))", "what_changes": "the cover of the other sites", "about": "These values are gathered from the members' own records, and the series may have further members that aren't given here. A pair of members is compared in the methods that have both. The methods disagree on it if two put it in opposite orders, each by more than any stated margin, and it's otherwise too close to tell if one is within that margin. Signs are counted likewise. A percentage is null where the mean size is within the margin. Agreement between methods doesn't show that they're right.", "quantities": [{"quantity": "the barrier from the lowest earlier minimum on the surface to the saddle, in eV", "methods_and_checks": ["Plane-wave PAW DFT on slabs in the DFT code, with no zero-point terms. A learned potential proposed the structures, r²SCAN+rVV10 converged them, and any other method is a single point on those. This sort of step missed our check against measurements. Against 6 measured barriers to the desorption of H₂ from Si, Ge and diamond, and of HCl and HBr from Ge, with zero-point terms added and the lowest of our mechanisms for each, r²SCAN+rVV10 was off by 0.33 eV on average (15% of their mean size), and too high in 4. On the same structures the error was 0.34 eV (15%) in HSE06-D3(BJ), 0.43 eV (19%) in rev-vdW-DF2, 0.49 eV (21%) in RPBE. Of 8 differences over 0.3 eV between those cases, r²SCAN+rVV10 had the right sign in 8, and was off by 0.63 eV (39%) on average. Most of the references rest on desorption peaks with an assumed prefactor, and are uncertain by about 15%. The largest misses, on diamond, are each for one mechanism. RPBE has no dispersion term, so can put a state that dispersion binds, as it does a large adsorbed molecule, far too high. The methods' agreement is therefore also counted without it."], "members": [{"member": "H", "r²SCAN+rVV10": 1.94, "HSE06-D3(BJ)": 1.99, "rev-vdW-DF2": 1.71, "RPBE": 1.76}, {"member": "none", "r²SCAN+rVV10": 1.08, "HSE06-D3(BJ)": 1.12, "rev-vdW-DF2": 0.85, "RPBE": 0.91}], "agreement": {"margin": 0.03, "all methods but RPBE": {"on_each_member's_sign": {"agree": 2, "disagree": 0}, "on_each_pair's_order": {"agree": 1, "disagree": 0}}, "all methods": {"on_each_member's_sign": {"agree": 2, "disagree": 0}, "on_each_pair's_order": {"agree": 1, "disagree": 0}}, "HSE06-D3(BJ) against r²SCAN+rVV10": {"on_each_member's_sign": {"agree": 2, "disagree": 0}, "on_each_pair's_order": {"agree": 1, "disagree": 0}, "mean_difference": 0.045, "mean_absolute_difference_as_percent_of_the_mean_size": 3.0, "mean_absolute_difference_in_changes_between_members_as_percent_of_their_mean_size": 1.2}, "rev-vdW-DF2 against r²SCAN+rVV10": {"on_each_member's_sign": {"agree": 2, "disagree": 0}, "on_each_pair's_order": {"agree": 1, "disagree": 0}, "mean_difference": -0.23, "mean_absolute_difference_as_percent_of_the_mean_size": 15.2, "mean_absolute_difference_in_changes_between_members_as_percent_of_their_mean_size": 0.0}, "RPBE against r²SCAN+rVV10": {"on_each_member's_sign": {"agree": 2, "disagree": 0}, "on_each_pair's_order": {"agree": 1, "disagree": 0}, "mean_difference": -0.175, "mean_absolute_difference_as_percent_of_the_mean_size": 11.6, "mean_absolute_difference_in_changes_between_members_as_percent_of_their_mean_size": 1.2}}}, {"quantity": "the largest rise on the whole way from the reactants to the products, any desorption included, in eV", "methods_and_checks": ["Plane-wave PAW DFT on slabs in the DFT code, with no zero-point terms. A learned potential proposed the structures, r²SCAN+rVV10 converged them, and any other method is a single point on those. This sort of step missed our check against measurements. Against 6 measured barriers to the desorption of H₂ from Si, Ge and diamond, and of HCl and HBr from Ge, with zero-point terms added and the lowest of our mechanisms for each, r²SCAN+rVV10 was off by 0.33 eV on average (15% of their mean size), and too high in 4. On the same structures the error was 0.34 eV (15%) in HSE06-D3(BJ), 0.43 eV (19%) in rev-vdW-DF2, 0.49 eV (21%) in RPBE. Of 8 differences over 0.3 eV between those cases, r²SCAN+rVV10 had the right sign in 8, and was off by 0.63 eV (39%) on average. Most of the references rest on desorption peaks with an assumed prefactor, and are uncertain by about 15%. The largest misses, on diamond, are each for one mechanism. RPBE has no dispersion term, so can put a state that dispersion binds, as it does a large adsorbed molecule, far too high. The methods' agreement is therefore also counted without it."], "members": [{"member": "H", "r²SCAN+rVV10": 2.06, "HSE06-D3(BJ)": 2.11, "rev-vdW-DF2": 1.88, "RPBE": 1.76}, {"member": "none", "r²SCAN+rVV10": 1.25, "HSE06-D3(BJ)": 1.18, "rev-vdW-DF2": 0.97, "RPBE": 0.91}], "agreement": {"margin": 0.03, "all methods but RPBE": {"on_each_member's_sign": {"agree": 2, "disagree": 0}, "on_each_pair's_order": {"agree": 1, "disagree": 0}}, "all methods": {"on_each_member's_sign": {"agree": 2, "disagree": 0}, "on_each_pair's_order": {"agree": 1, "disagree": 0}}, "HSE06-D3(BJ) against r²SCAN+rVV10": {"on_each_member's_sign": {"agree": 2, "disagree": 0}, "on_each_pair's_order": {"agree": 1, "disagree": 0}, "mean_difference": -0.01, "mean_absolute_difference_as_percent_of_the_mean_size": 3.6, "mean_absolute_difference_in_changes_between_members_as_percent_of_their_mean_size": 14.8}, "rev-vdW-DF2 against r²SCAN+rVV10": {"on_each_member's_sign": {"agree": 2, "disagree": 0}, "on_each_pair's_order": {"agree": 1, "disagree": 0}, "mean_difference": -0.23, "mean_absolute_difference_as_percent_of_the_mean_size": 13.9, "mean_absolute_difference_in_changes_between_members_as_percent_of_their_mean_size": 12.3}, "RPBE against r²SCAN+rVV10": {"on_each_member's_sign": {"agree": 2, "disagree": 0}, "on_each_pair's_order": {"agree": 1, "disagree": 0}, "mean_difference": -0.32, "mean_absolute_difference_as_percent_of_the_mean_size": 19.3, "mean_absolute_difference_in_changes_between_members_as_percent_of_their_mean_size": 4.9}}}, {"quantity": "the reaction energy, in eV", "methods_and_checks": ["Plane-wave PAW DFT on slabs in the DFT code, with no zero-point terms. A learned potential proposed the structures, r²SCAN+rVV10 converged them, and any other method is a single point on those. This sort of step missed our check against measurements. Against 6 measured barriers to the desorption of H₂ from Si, Ge and diamond, and of HCl and HBr from Ge, with zero-point terms added and the lowest of our mechanisms for each, r²SCAN+rVV10 was off by 0.33 eV on average (15% of their mean size), and too high in 4. On the same structures the error was 0.34 eV (15%) in HSE06-D3(BJ), 0.43 eV (19%) in rev-vdW-DF2, 0.49 eV (21%) in RPBE. Of 8 differences over 0.3 eV between those cases, r²SCAN+rVV10 had the right sign in 8, and was off by 0.63 eV (39%) on average. Most of the references rest on desorption peaks with an assumed prefactor, and are uncertain by about 15%. The largest misses, on diamond, are each for one mechanism. RPBE has no dispersion term, so can put a state that dispersion binds, as it does a large adsorbed molecule, far too high. The methods' agreement is therefore also counted without it."], "members": [{"member": "H", "r²SCAN+rVV10": 2.06, "HSE06-D3(BJ)": 2.11, "rev-vdW-DF2": 1.88, "RPBE": 1.58}, {"member": "none", "r²SCAN+rVV10": 1.25, "HSE06-D3(BJ)": 1.18, "rev-vdW-DF2": 0.97, "RPBE": 0.63}], "agreement": {"margin": 0.03, "all methods but RPBE": {"on_each_member's_sign": {"agree": 2, "disagree": 0}, "on_each_pair's_order": {"agree": 1, "disagree": 0}}, "all methods": {"on_each_member's_sign": {"agree": 2, "disagree": 0}, "on_each_pair's_order": {"agree": 1, "disagree": 0}}, "HSE06-D3(BJ) against r²SCAN+rVV10": {"on_each_member's_sign": {"agree": 2, "disagree": 0}, "on_each_pair's_order": {"agree": 1, "disagree": 0}, "mean_difference": -0.01, "mean_absolute_difference_as_percent_of_the_mean_size": 3.6, "mean_absolute_difference_in_changes_between_members_as_percent_of_their_mean_size": 14.8}, "rev-vdW-DF2 against r²SCAN+rVV10": {"on_each_member's_sign": {"agree": 2, "disagree": 0}, "on_each_pair's_order": {"agree": 1, "disagree": 0}, "mean_difference": -0.23, "mean_absolute_difference_as_percent_of_the_mean_size": 13.9, "mean_absolute_difference_in_changes_between_members_as_percent_of_their_mean_size": 12.3}, "RPBE against r²SCAN+rVV10": {"on_each_member's_sign": {"agree": 2, "disagree": 0}, "on_each_pair's_order": {"agree": 1, "disagree": 0}, "mean_difference": -0.55, "mean_absolute_difference_as_percent_of_the_mean_size": 33.2, "mean_absolute_difference_in_changes_between_members_as_percent_of_their_mean_size": 17.3}}}]}